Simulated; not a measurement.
{"formula": "Zr3RuGa3", "space_group": "C2/m", "property": "plasma frequency and Fermi velocity", "method": {"name": "r²SCAN", "program": "The DFT code and BoltzTraP2 26.3.1", "known_error": "In our tests on 28 metals, its plasma frequencies missed the measured ones by 13% in the median and were mostly too high, most of all in the magnets Fe and FeSn, at 1.7 and 2.6 times the measured."}, "notes": ["BoltzTraP2 interpolated the bands from 5514 irreducible k-points. The sums over the Fermi surface are at 300 K, without spin–orbit coupling. The plasma frequency is Drude's, unscreened. All electrons are taken to have one mean free path λ, which isn't calculated. Correlations that make electrons heavier are left out."], "values": {"plasma_frequency_eV": 2.58, "rms_fermi_velocity_1e5_m_per_s": 2.68, "resistivity_times_mean_free_path_1e-16_ohm_m2": 21.5, "lowest_plasma_frequency_eV": 2.02, "highest_plasma_frequency_eV": 3.1, "resistivity_times_mean_free_path_along_best_axis_1e-16_ohm_m2": 15.4, "resistivity_times_mean_free_path_along_worst_axis_1e-16_ohm_m2": 32.7}, "structure": {"cell": {"a": 10.301, "b": 3.97, "c": 13.406, "beta": 109.79}, "sites": [["Zr", "4i", 0.0286, 0, 0.3754], ["Zr", "4i", 0.1064, 0, 0.9224], ["Zr", "4i", 0.2416, 0, 0.2301], ["Ru", "4i", 0.2676, 0, 0.5957], ["Ga", "4i", 0.3736, 0, 0.4516], ["Ga", "4i", 0.3831, 0, 0.9263], ["Ga", "4i", 0.472, 0, 0.7716]], "relaxed_in": "r²SCAN", "starting_structure": "a calculated one from the Alexandria database"}, "ground_state": {"method": "r²SCAN", "program": "dft", "energy_above_hull_meV_per_atom": 73, "magnetic_order": "none"}, "notes_on_the_results": {"notes": ["The plasma frequency is 3.10 eV along b, 2.51 at 9° from a and 2.02 at 9° from the normal to the ab plane, with a root mean square of 2.58. On their own k-mesh, these sums have 0.65 states per eV and atom at the Fermi level.", "The resistivity times λ is 15.4 × 10⁻¹⁶ Ω m² along b, 22.7 at 7° from a and 32.7 at 7° from the normal to the ab plane, with a harmonic mean of 21.5."]}, "run_times": {"this_property": ["r²SCAN single point with band energies, 13 runs (14 atoms, 200 k-points): from 13 s (bands at 82 k-points) to 2.2 min (bands at 1,379 k-points) on 16 vCPUs, summing to 12 min.", "BoltzTraP2, band interpolation and Boltzmann transport, 4 runs (14 atoms, 11 bands): from 3 s (238 irreducible k-points) to 16 s (1,796 irreducible k-points) on 4 vCPUs (AMD EPYC), summing to 28 s.", "BoltzTraP2, band interpolation and Boltzmann transport (14 atoms, 11 bands, 5,514 irreducible k-points): 70 s on 32 vCPUs (Intel Xeon).", "Together these used 3.8 vCPU-hours."]}}